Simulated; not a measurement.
{"formula": "KCoB4O6F3", "space_group": "P2_1/c", "property": "refractive index and optical absorption", "method": {"name": "r²SCAN+U by independent particles, moved to HSE06's gap, without excitons, local fields, phonons or spin–orbit coupling", "program": "dft", "known_error": "We have no test on magnets, and in our tests on 54 other crystals with direct gaps over 1.2 eV, it missed the refractive index measured below the gap by 3% on average."}, "notes": ["In a magnet one shift for all transitions is crude, and those within an ion's own shell, which colour many such crystals, are missing.", "The onsets share the error of HSE06's gap. In our tests on 44 magnetic insulators of 3d metals, HSE06 missed the measured gap, mostly an edge of absorption, by 0.7 eV on average, and was usually too wide.", "Coordinates of k are in the reciprocal axes of the conventional cell.", "The remaining notes are on the crystal's structure and ground state.", "In our tests on oxides, the gap in r²SCAN with a U missed measured ones by 0.5 eV on average, and was about as often too wide as too narrow.", "r²SCAN+U can choose the wrong magnetic order, or give one to a crystal that really has none."], "caution": "Some of these results are doubtful; see the notes after them.", "structure": {"cell": {"a": 9.113, "b": 7.584, "c": 8.76, "beta": 90.11}, "sites": [["K", "4e", 0.0152, 0.2298, 0.3732], ["Co", "4e", 0.491, 0.2363, 0.3792], ["B", "4e", 0.2952, 0.0807, 0.1223], ["B", "4e", 0.3018, 0.5903, 0.8763], ["B", "4e", 0.3036, 0.0808, 0.626], ["B", "4e", 0.3568, 0.5823, 0.3754], ["O", "4e", 0.3373, 0.0598, 0.2808], ["O", "4e", 0.3444, 0.2494, 0.0628], ["O", "4e", 0.355, 0.5626, 0.0311], ["O", "4e", 0.3573, 0.5665, 0.5306], ["O", "4e", 0.362, 0.0645, 0.7844], ["O", "4e", 0.3642, 0.7455, 0.31], ["F", "4e", 0.1379, 0.0663, 0.1055], ["F", "4e", 0.1459, 0.6187, 0.8781], ["F", "4e", 0.1469, 0.0713, 0.6429]], "relaxed_in": "r²SCAN+U (U = 2.3 eV on Co)", "starting_structure": "a measured one from the Crystallography Open Database"}, "values": {"refractive_index_at_long_wavelengths": 1.57, "electronic_permittivity": 2.46, "refractive_index_at_589_nm": 1.58, "refractive_index_at_589_nm_by_polarisation": {"along a": 1.56, "along c": 1.59, "along b": 1.59}, "birefringence_at_long_wavelengths": 0.027, "birefringence_at_589_nm": 0.027, "abbe_number": 87, "onset_of_direct_absorption_at_1_per_μm_eV": 5.1, "onset_above_band_gap_eV": 0.01, "onset_of_direct_absorption_at_10_per_μm_eV": 8.35, "direct_absorption_at_589_nm_per_μm": 0, "efficiency_of_an_ideal_solar_cell_0.5_μm_thick_by_direct_absorption_percent": 0.0}, "ground_state": {"method": "r²SCAN+U", "program": "dft", "energy_above_hull_meV_per_atom": 0, "magnetic_order": "ferromagnetic", "kind_of_order_is_decided_in_this_method": false}, "notes_on_the_results": {"notes": ["Every transition is moved up by 1.15 eV, which makes the least direct gap 5.09 eV, as in HSE06. That is also its band gap.", "The transition across r²SCAN+U's least direct gap, at a point near k = (0.07, 0, 0.27), is forbidden or nearly so: its Kane energy 2|p|²/m is under 0.01 eV. No transition at that point up to 3.0 eV higher has a mean Kane energy of 1 eV.", "Some polarisation reaches 1 per μm at 5.09 eV, but from 5.29 to 5.97 eV none does, and only at 6.02 eV do they all. The first polarisation lies along b and the last at 43° from c, 90° apart. In between, the strongest absorption falls back to 0.00 per μm, at 5.48 eV.", "Up to 12 eV, the mean ε₂, smoothed by 0.1 eV, has a peak of 0.24 at 6.8 eV.", "A weaker band lies below the main absorption, and the onset at 1 per μm may be either's.", "The remaining notes are on the crystal's structure and ground state.", "The magnetic order is undecided, since the lowest states are too close to rank with confidence."]}, "run_times": {"this_property": ["HSE06 single point with band energies (60 atoms, 12 k-points, bands at 8 k-points, spin-polarised): 77 s on 32 vCPUs (AMD EPYC).", "r²SCAN+U single point with independent-particle optics (60 atoms, 75 k-points, 362 bands, k·p interpolation between the k-points, spin-polarised): 3.4 min on 16 vCPUs (AMD EPYC).", "r²SCAN+U single point with independent-particle optics (60 atoms, 75 k-points, 1 k-point for the optics, 111 empty bands, spin-polarised): 3.0 min on 16 vCPUs (AMD EPYC).", "Together these used 2.4 vCPU-hours."]}}